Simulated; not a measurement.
{"formula": "LiIn4Cl5", "space_group": "I4/m", "property": "spin–orbit splittings at the band edges", "method": {"name": "r²SCAN with spin–orbit coupling", "program": "dft", "known_error": "In our tests on 11 semiconductors with no atom heavier than tellurium, r²SCAN's split-off energies were typically 5% under the measured ones (in Carrier and Wei, arXiv:cond-mat/0403409), while its gaps are usually too narrow, and its spin splittings have had only one test against measurement (Sakano et al., arXiv:1205.3005)."}, "notes": ["The bands, and so the gap, were made self-consistent with spin–orbit coupling, with no atom moved.", "The crystal has an inversion, which with time reversal keeps every level twofold, so no band's spins are split.", "Coordinates of k are in the reciprocal axes of the conventional cell.", "The remaining notes are on the crystal's structure and ground state.", "The gap of a halide in r²SCAN+rVV10 is typically 25 to 35% too narrow, by our tests."], "structure": {"cell": {"a": 10.171, "c": 5.045}, "sites": [["Li", "2a", 0, 0, 0], ["In", "8h", 0.2019, 0.4382, 0], ["Cl", "2b", 0, 0, 0.5], ["Cl", "8h", 0.1586, 0.8147, 0]], "relaxed_in": "r²SCAN+rVV10", "starting_structure": "a calculated one from the Alexandria database"}, "values": {"r²SCAN_gap_without_the_coupling_eV": 2.1, "r²SCAN_gap_with_the_coupling_eV": 2.08, "valence_top_at": "near k = (0.4, 0.19, 0)", "conduction_bottom_at": "Γ", "valence_spin_splitting_meV": 0, "valence_spin_splitting_coefficient_α_eV_Å": 0, "conduction_spin_splitting_meV": 0, "conduction_spin_splitting_coefficient_α_eV_Å": 0}, "ground_state": {"method": "r²SCAN+rVV10", "program": "dft", "energy_above_hull_meV_per_atom": 31, "magnetic_order": "none"}, "notes_on_the_results": {"notes": ["Without the coupling, neither edge is a threefold level that lies clear of the other bands, so no split-off energy is given.", "The remaining notes are on the crystal's structure and ground state.", "The crystal's relaxation began in space group I4 with 10 atoms in the primitive cell, and ended within 0.03 Å of the higher symmetry of space group I4/m."]}, "run_times": {"this_property": ["r²SCAN single point, 2 runs (10 atoms): 10 s (45 k-points) and 18 s (160 k-points) on 4 vCPUs (Intel Xeon).", "r²SCAN single point with band energies, 2 runs (10 atoms, 45 k-points): 10 s (bands at 4 k-points) and 11 s (bands at 34 k-points) on 4 vCPUs (Intel Xeon).", "r²SCAN+SOC single point with band energies (10 atoms, 45 k-points, with a search for the band edges over many further k-points): 6 s on 16 vCPUs (AMD EPYC).", "Together these used 4.9 vCPU-minutes."]}}